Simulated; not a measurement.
{"formula": "BiOs2O6", "space_group": "C2/c", "property": "magnetic ground state among collinear orders", "method": {"name": "r²SCAN", "program": "dft", "known_error": "On oxides and halides that come out as metals without a U in our tests, it told rightly whether a magnet has a net moment or is an antiferromagnet in 25 of 44, and gave moments to 32 of 38 that have no magnetic order. Its competing phases and elements may have used any of our builds. Put on one zero, their energies agreed within 0.13 meV per atom in nine of ten, but about one magnetic run in fifty ended in another state."}, "notes": ["The moments are spins alone, and a site's is that within a sphere whose radius is about 0.4 of its atom's shortest bond. That holds only a third to three quarters of a 4d or 5d ion's spin.", "The values with spin–orbit coupling rest on a further run, with no atom moved and the spins started along c. All the others leave it out.", "Without a U, r²SCAN can turn an insulating oxide or halide with moments into a metal.", "The magnetic orders were compared without spin–orbit coupling, which is strong on Os, and can change which is lowest.", "r²SCAN can give a metal moments that are too large, or that the real one lacks, and can choose the wrong order."], "caution": "Some of these results are doubtful; see the notes after them.", "values": {"magnetic_order": "antiferromagnetic", "kind_of_order_is_decided_in_this_method": false, "net_moment_μB_per_formula_unit": 0.0, "site_moments_μB": {"Os": [0.33, -0.33]}, "with_spin_orbit": {"sizes_of_spin_moments_μB": {"Os": 0.04}}, "without_it_on_the_same_k_points": {"sizes_of_spin_moments_μB": {"Os": 0.32}}, "list_of_orders": [{"order": "the ground state's order (spins opposed in all of the Os–Os pairs at 3.57 Å, all at 3.68 Å, all at 3.76 Å and all at 5.91 Å)", "energy_meV_per_magnetic_atom": -2.3}, {"order": "no moments", "energy_meV_per_magnetic_atom": 0}]}, "structure": {"cell": {"a": 16.061, "b": 4.876, "c": 5.489, "beta": 92.35}, "sites": [["Bi", "4e", 0, 0.2342, 0.25], ["Os", "8f", 0.1796, 0.2648, 0.8844], ["O", "8f", 0.0697, 0.0987, 0.9144], ["O", "8f", 0.1351, 0.4657, 0.6058], ["O", "8f", 0.2159, 0.0273, 0.168]], "relaxed_in": "r²SCAN", "starting_structure": "a calculated one from the Open Quantum Materials Database"}, "ground_state": {"method": "r²SCAN", "program": "dft", "energy_above_hull_meV_per_atom": 0}, "notes_on_the_results": {"notes": ["By their coarse meshes of k-points, the list's energies can be several meV off.", "The magnetic order is undecided, since the lowest states are too close to rank with confidence. The values are for one of them. Spins are parallel out to 2.55 Å, and opposed in all of the Os–Os pairs at 3.58 Å and in all at 3.68 Å. The spins form (001) layers 1.3 to 1.5 Å apart, two up and two down. The pairs that O bridges at over 140° are Os–O–Os at 3.77 Å (144°), all opposed.", "This is the lowest state found from 11 collinear starts. The list's distances and energies, per Os, are from rougher runs with fewer k-points, on the structure relaxed from parallel spins. With the two compared states relaxed and with the full k-points, this state lies 3.2 meV per Os below the state without moments.", "Spin–orbit coupling takes the ground state's density of states at the Fermi level from 0.31 to 0.43 per eV per atom."]}}